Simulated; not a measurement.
{"material": "V(110) on CeO₂(111) (fluorite structure)", "family": "metal films on oxides and halides", "design": {"metal": "V(110)", "substrate": "CeO2(111)"}, "interface": "V(110) on CeO₂(111) (fluorite structure)", "metal_structure": "bcc", "model": "A clean film on a clean face, at 0 K. It is strained to a common cell with at least six of its atoms to a layer, and never to a smaller one or a multiple of that, even where the two lattices match, so it usually meets the face at many different sites. The work of adhesion is the work to part them, or twice the metal's surface energy if that is less. The contact angle follows from it by the Young–Dupré equation.", "method": "r²SCAN+rVV10 with PAW at 450 eV, in the DFT code. The learned potential PET-MAD searched for the face's reconstruction and the film's placing, and DFT relaxed the lowest that it found, with the ceramic's lower half held and the film's outer layers rigid. There is no dipole correction. Each material's crystal and surface energy, and an insulator's band edges, were calculated once beforehand, and aren't among this design's timed runs.", "check_against_measurements": {"summary": "The work of adhesion was compared with published wetting, mostly read at second hand (Harding 1970, Ogino 1973, Li 1992, Gladkikh 2015, and others). Nearly all is of liquid drops, whose works were divided by 0.78, the median ratio of the liquids' measured tensions to the calculated surface energies. On 46 pairs, changes were 0.73 J/m² off, against 0.84 for predicting none, but changes of substrate alone were no better than predicting none, and Fe, Co and Ni on silica came out about 1 J/m² too low. So the least change is supported only for a change of metal. A single contact angle, fitted to all pairs, does better, at 0.60. Pairs that reacted in the laboratory were left out, though some are allowed here, such as Ti on MgO. The angle was not scored, and the height and the barrier are unchecked. Three pairs that were found later, on Y₂O₃ and BaTiO₃, were missed by 0.4 to 0.6 J/m², and leave those figures nearly as they are. Only 16 of the listed crystals were compared, so the rest are unchecked, as are films of Sb, Bi and compounds.", "properties": {"work of adhesion": {"bar": "missed, with an error in a change of 0.73 J/m² where at most 0.45 was allowed, and 73% of signs right where 80% were needed", "least_change_taken_as_resolved": "0.8 J/m²"}}, "failed": {"a work of adhesion's change between two substrates": "an error in a change of 0.68 J/m², against a bar of 0.45 and 0.60 for predicting no change"}}, "warnings": ["A barrier below about 1 eV may be no barrier at all, since r²SCAN's Fermi level stops near its own conduction edge, which lies up to 0.8 eV below HSE06's.", "There is no Hubbard U, and no spin unless the metal is a magnet, so electrons that pass to the oxide's cations are poorly described."], "work_of_adhesion_J_per_m2": 3.32, "work_to_part_J_per_m2": 3.32, "work_to_part_before_sides_relax_J_per_m2": 5.99, "work_to_part_by_PET_MAD_J_per_m2": 3.29, "given_back_as_sides_relax_J_per_m2": {"film": 0.17, "ceramic": 2.5}, "contact_angle_degrees": 82, "metal_surface_energy_J_per_m2": 2.92, "ceramic_surface_energy_mean_of_both_faces_J_per_m2": 1.06, "first_layer_above_highest_ceramic_atom_angstrom": 1.25, "first_layer_to_nearest_ceramic_atom": {"V–O": {"least_angstrom": 1.84, "mean_angstrom": 1.99, "film_atoms": 8, "film_atoms_near_the_least": 8, "near_means_within_angstrom": 0.35}, "V–Ce": {"least_angstrom": 3.07, "mean_angstrom": 3.3, "film_atoms": 8, "film_atoms_near_the_least": 6, "near_means_within_angstrom": 0.35}}, "in_the_top_angstrom_of_a_cell_of_the_bare_face": "1 O and 1 Ce", "area_angstrom2": 50.9, "film_principal_strains": [0.0359, -0.0191], "angle_as_laid_between_film_shortest_in_plane_bond_and_face_shortest_repeat_degrees": 8.9, "k_mesh": [4, 3, 1], "electron_barrier_with_HSE06_edges_eV": 0.67, "ceramic_HSE06_gap_on_its_mesh_eV": 3.7, "barrier_range_over_the_middle_atoms_eV": 0.7, "barrier_definition": "The bulk's HSE06 conduction edge, lined up on the electrostatic potential at the slab's middle atoms, less the slab's r²SCAN+rVV10 Fermi level. The range is the span of those atoms' line-ups. That span is between single sites of a thin, relaxed slab, and isn't the mean's error. In 173 test designs the innermost atoms alone moved the mean by at most about 0.25 eV.", "bulk_HSE06_and_r2SCAN_edges_seconds_on_16_CPUs": 5, "structure_relaxed_by_PET_MAD": {"cell_angstrom": [[5.75, 3.32, 0.0], [-3.833, 6.639, 0.0], [0.0, 0.0, 27.277]], "elements": ["O", "O", "O", "O", "Ce", "Ce", "Ce", "Ce", "O", "O", "O", "O", "O", "O", "O", "O", "Ce", "Ce", "Ce", "Ce", "O", "O", "O", "O", "O", "O", "O", "O", "Ce", "Ce", "Ce", "Ce", "O", "O", "O", "O", "V", "V", "V", "V", "V", "V", "V", "V", "V", "V", "V", "V", "V", "V", "V", "V", "V", "V", "V", "V", "V", "V", "V", "V", "V", "V", "V", "V", "V", "V", "V", "V"], "positions_angstrom": [[1.915, 5.532, 5.5], [-1.918, 5.532, 5.5], [3.832, 2.213, 5.5], [-0.001, 2.213, 5.5], [-0.002, 4.426, 6.263], [1.915, 7.746, 6.263], [1.915, 1.107, 6.263], [3.832, 4.426, 6.263], [3.832, 6.639, 7.05], [-0.001, 6.639, 7.05], [5.749, 3.319, 7.05], [1.915, 3.319, 7.05], [-0.001, 4.426, 8.576], [1.915, 7.745, 8.576], [1.915, 1.106, 8.576], [3.832, 4.426, 8.576], [-1.917, 3.32, 9.373], [-0.0, 6.639, 9.373], [0.0, 0.0, 9.373], [1.917, 3.32, 9.373], [1.899, 5.499, 10.261], [-1.912, 5.508, 10.282], [0.031, 8.883, 10.252], [-0.016, 2.243, 10.306], [3.742, 6.604, 12.002], [0.005, 6.692, 11.851], [5.805, 3.347, 11.991], [1.977, 3.263, 12.007], [1.837, 5.524, 12.5], [-1.894, 5.535, 12.544], [3.87, 2.218, 12.515], [-0.049, 2.257, 12.575], [-0.021, 4.467, 13.421], [1.676, 7.818, 14.071], [2.605, 0.873, 14.211], [4.218, 4.222, 14.191], [6.119, 10.228, 15.374], [3.582, 9.769, 15.618], [1.132, 9.411, 15.397], [3.994, 12.2, 15.5], [1.468, 11.929, 15.622], [-1.02, 11.37, 15.436], [1.951, 14.323, 15.252], [3.004, 7.291, 15.419], [1.562, 5.844, 17.474], [4.705, 8.739, 17.54], [2.042, 8.298, 17.53], [5.178, 11.239, 17.511], [2.525, 10.816, 17.584], [-0.121, 10.416, 17.517], [3.005, 13.329, 17.56], [0.355, 12.901, 17.546], [6.241, 10.198, 19.673], [3.605, 9.783, 19.673], [0.97, 9.368, 19.673], [4.084, 12.273, 19.673], [1.449, 11.858, 19.673], [-1.186, 11.443, 19.673], [1.928, 14.347, 19.673], [3.126, 7.293, 19.673], [1.569, 5.841, 21.777], [4.683, 8.746, 21.777], [2.048, 8.33, 21.777], [5.163, 11.235, 21.777], [2.527, 10.82, 21.777], [-0.108, 10.405, 21.777], [3.006, 13.31, 21.777], [0.371, 12.895, 21.777]]}, "structure_relaxed_by_DFT": {"cell_angstrom": [[5.75, 3.32, 0.0], [-3.833, 6.639, 0.0], [0.0, 0.0, 27.277]], "elements": ["O", "O", "O", "O", "Ce", "Ce", "Ce", "Ce", "O", "O", "O", "O", "O", "O", "O", "O", "Ce", "Ce", "Ce", "Ce", "O", "O", "O", "O", "O", "O", "O", "O", "Ce", "Ce", "Ce", "Ce", "O", "O", "O", "O", "V", "V", "V", "V", "V", "V", "V", "V", "V", "V", "V", "V", "V", "V", "V", "V", "V", "V", "V", "V", "V", "V", "V", "V", "V", "V", "V", "V", "V", "V", "V", "V"], "positions_angstrom": [[1.915, 5.532, 5.5], [-1.918, 5.532, 5.5], [3.832, 2.213, 5.5], [-0.001, 2.213, 5.5], [-0.002, 4.426, 6.263], [1.915, 7.746, 6.263], [1.915, 1.107, 6.263], [3.832, 4.426, 6.263], [3.832, 6.639, 7.05], [-0.001, 6.639, 7.05], [5.749, 3.319, 7.05], [1.915, 3.319, 7.05], [-0.001, 4.426, 8.576], [1.915, 7.745, 8.576], [1.915, 1.106, 8.576], [3.832, 4.426, 8.576], [-1.917, 3.32, 9.373], [0.0, 6.639, 9.373], [0.0, 0.0, 9.373], [1.917, 3.32, 9.373], [1.909, 5.502, 10.265], [-1.913, 5.512, 10.282], [0.026, 8.881, 10.25], [-0.015, 2.24, 10.297], [3.767, 6.608, 11.973], [0.021, 6.689, 11.824], [5.797, 3.348, 11.961], [1.966, 3.268, 11.967], [1.85, 5.509, 12.499], [-1.877, 5.534, 12.521], [3.885, 2.212, 12.507], [-0.037, 2.27, 12.541], [-0.015, 4.501, 13.402], [1.647, 7.803, 14.077], [2.58, 0.844, 14.184], [4.177, 4.187, 14.189], [6.095, 10.226, 15.37], [3.563, 9.715, 15.59], [1.086, 9.399, 15.428], [3.949, 12.202, 15.469], [1.475, 11.935, 15.57], [-1.065, 11.36, 15.46], [1.943, 14.299, 15.236], [3.0, 7.284, 15.421], [1.557, 5.836, 17.472], [4.676, 8.729, 17.512], [2.006, 8.281, 17.518], [5.149, 11.233, 17.5], [2.518, 10.819, 17.548], [-0.126, 10.426, 17.51], [3.008, 13.339, 17.524], [0.352, 12.915, 17.512], [6.233, 10.198, 19.566], [3.598, 9.783, 19.566], [0.962, 9.368, 19.566], [4.077, 12.273, 19.566], [1.441, 11.858, 19.566], [-1.194, 11.443, 19.566], [1.92, 14.348, 19.566], [3.118, 7.293, 19.566], [1.561, 5.841, 21.67], [4.676, 8.746, 21.67], [2.04, 8.331, 21.67], [5.155, 11.235, 21.67], [2.52, 10.82, 21.67], [-0.116, 10.405, 21.67], [2.999, 13.31, 21.67], [0.363, 12.895, 21.67]]}, "notes_on_the_results": {"warnings": ["The ceramic's top, from which the height is taken, is at its highest O, and 0.95 Å above the bare face's. Of the atoms in its outer 1 Å, 4 of 4 O have risen by 0.16 to 0.95 Å. The rest have kept their heights within 0.1 Å.", "The ceramic itself would cleave for less than the work of adhesion, at 2.12 J/m²."]}, "run_times": ["search of a film's placings with PET-MAD (68 atoms): 59 s on 16 vCPUs (AMD EPYC).", "r²SCAN+rVV10 relaxation of a slab, 3 runs (36 to 68 atoms): 64 to 1,708 s each on 16 vCPUs (AMD EPYC).", "r²SCAN+rVV10 relaxation of a slab, 2 runs (32 atoms): 71 to 89 s each on 16 vCPUs (AMD EPYC).", "r²SCAN+rVV10 levels of a slab (68 atoms): 270 s on 16 vCPUs (AMD EPYC)."]}